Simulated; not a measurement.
{"formula": "BeCdSi2P4", "space_group": "I-4", "property": "point defect", "of": {"defect": "Al on Si's site", "site": ["Si", "2b", 0, 0, 0.5]}, "method": {"name": "r²SCAN supercell at one k-point, searched from several starting structures in PBEsol, corrected for its size, and set against HSE06's band edges", "program": "VASP 6.6.1, with our DFT code for the band edges and the permittivity, and pydefect 0.10.1 for the correction", "known_error": "Twenty-four acceptors' levels were 0.26 eV from measured ones on average, and mostly too deep; formation energies were 0.5 eV off for Schottky and Frenkel pairs, nearly all in halides, and a like calculation of neutral oxygen vacancies was 0.8 eV off."}, "notes": ["Charges from +1 to −1 were calculated, in a supercell of 48 atoms whose images lie 10.0 Å apart. There, at one mean-value k-point, away from Γ, VASP relaxed nine defect structures with PBEsol, and then, with r²SCAN, the best at each charge that the defect held. A relaxation stops, often at its first step in the second functional, once it is predicted to gain under 4 meV more in the first or 8 meV in the second, and that gain is counted. One that runs out of steps may have up to 50 meV left. The size correction (after Kumagai and Oba) uses a static permittivity of 11.1 to 11.3 by axis. Of two sites it is on the one that is lowest at a charge of −1, by 0.36 eV in PBEsol. Its other charges were started only there, and on another site its levels may differ.", "The remaining notes are on the crystal's structure and ground state.", "The gap in r²SCAN is typically 20 to 30% too narrow, by our tests."], "caution": "Some of these results are doubtful; see the notes after them.", "values": {"host_band_gap_eV": 2.06, "stable_charges": [0, -1], "transition_levels": [{"charges": "0/-1", "above_valence_band_eV": 0.16, "below_conduction_band_eV": 1.9, "kind": "probably a shallow acceptor"}], "formation_energy_with_fermi_level_at_valence_band_top_eV": {"0": 0.97, "-1": 1.13}, "formation_energy_with_fermi_level_in_mid_gap_eV": 0.1, "growth_for_these_energies": {"favours_the_defect": "most", "chemical_potentials_from_elements_at_0_K_eV": {"Al": -1.22, "Si": -0.55}, "in_equilibrium_with": ["the phases into which the crystal would decompose, in its place", "solid CdSiP₂ from the Materials Project", "solid AlP from the Materials Project", "solid CdP₂ from the Materials Project", "solid Cd₃P₂ from the Materials Project"]}, "unpaired_electrons": {"0": 1, "-1": 0}}, "structure": {"cell": {"a": 5.376, "c": 10.466}, "sites": [["Be", "2a", 0, 0, 0], ["Cd", "2c", 0, 0.5, 0.25], ["Si", "2b", 0, 0, 0.5], ["Si", "2d", 0, 0.5, 0.75], ["P", "8g", 0.2257, 0.2668, 0.8856]], "relaxed_in": "r²SCAN", "starting_structure": "a calculated one from the Open Quantum Materials Database"}, "ground_state": {"method": "r²SCAN", "program": "our DFT code", "energy_above_hull_meV_per_atom": 48, "magnetic_order": "none"}, "notes_on_the_results": {"notes": ["Aligned by the mean electrostatic potential, HSE06's valence-band top lies 0.32 eV below r²SCAN's, and its conduction-band bottom 0.10 eV above r²SCAN's, whose gap is 1.64 eV with the supercell's settings. Unless it is said below, a deep level stays put while those edges move, so its depth changes by that edge's shift.", "At a charge of 0 the hole has a wide orbital made of the band's own states, so that hole's energy is counted from the valence-band top, and moves with it from r²SCAN to HSE06.", "At a charge of −1, it has 4 P at 2.35 Å, where Si had 4 P at 2.28 Å. At a charge of 0, with one unpaired electron and 48% of the atoms' spin on eight P, it has 4 P at 2.36 Å, where Si had 4 P at 2.28 Å.", "These energies put the crystal 48 meV per atom above its competing phases of other formulas, so it is taken as level with them, which narrows the chemical potentials' range or fixes them.", "The following capture's numbers are only for information, and aren't settled, since a carrier has a wide orbital, which so small a cell confines. At a charge of 0 the defect can capture an electron from the conduction-band bottom, which frees 1.90 eV. The atoms then move, by 0.6 amu^½ Å in mass-weighted distance, and give 0.07 eV to phonons, so the emission peaks at 1.83 eV. Of that relaxation, 0.03 eV is the correction for the cell's size, mostly for the ions' polarisation beyond it. The motion and its forces are only those within the cell. They relax too little within the cell for the phonons' energy to be told from noise, but by a classical estimate the band is 0.14 eV wide at half its height at 300 K. As it came, that energy is 44 meV, for a Huang–Rhys factor of 1.5, which is only for information. The two states' parabolas cross 12.6 eV up, which is the classical barrier to capture without light. Any error in HSE06's gap passes into these energies.", "With the Fermi level at the valence-band top, the formation energy is 1.08 eV at a charge of +1. By these runs that charge is never stable, and in a larger cell the defect may not keep it.", "With the Fermi level less than 0.93 eV below the conduction-band bottom its energy is below zero, so it would form until it had pushed the Fermi level back.", "The level (0/−1) is probably shallow, since nearly all of its depth is the correction for the cell's size. Only the nearest neighbours are listed, so longer bonds may be left out."]}, "run_times": {"this_property": ["Our DFT code, r²SCAN single point (8 atoms, 75 k-points): 6 s on 4 vCPUs (Intel Xeon Platinum 8488C).", "Our DFT code, HSE06 single point with band energies (8 atoms, 75 k-points, bands at 3 k-points): 46 s on 16 vCPUs (AMD EPYC).", "Our DFT code, r²SCAN single point with band energies (8 atoms, 128 k-points, bands at 4 k-points): 6 s on 4 vCPUs (AMD EPYC).", "Our DFT code, r²SCAN DFPT Γ-point phonons, permittivity and Born charges with their ground state (8 atoms, 5×5×5 k-mesh, further k-points of its own for the field's response): 25 s on 16 vCPUs (AMD EPYC).", "pydefect, finite-size charge corrections, 12 runs: 2 to 3 s each on 4 vCPUs (AMD EPYC), summing to 29 s.", "Its runs, timed or not, include those on the perfect crystal, and any on an element, but not those behind its hull of competing phases."]}}